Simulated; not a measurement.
{"material": "amorphous SiO₂/largely crystalline HfO₂ with an oxide layer of Po", "family": "dipole layers between amorphous silica and largely crystalline hafnia", "design": {"dopant": "Po", "codopant": null, "share": 50}, "added_cations_1e14_per_cm2": {"Po": 7.26}, "method": "Learned potentials made this structure. NEP89 quenched the two films, and PET-MAD relaxed them, and then, with every mass set to 25 u, melted the middle of the stack at 5000 K, held it at 3200 K for 4.5 ps, cooled it to 1400 K in 9 ps and then to 100 K, and relaxed it. r²SCAN at 500 eV (PAW, Γ point, dipole correction) then relaxed it for up to 12 steps, towards 0.12 eV/Å. Atoms tagged 0 stayed where the potentials put them, and those tagged 2 moved as one body. The undoped stacks' and crystalline oxides' values were calculated beforehand in the DFT code, with the same PAW files. A threshold shift is the vacuum step of a blank, which is the same stack with a layer of HfO₂, less this stack's.", "check_against_measurements": "This method missed its check: for six elements, differences between mean shifts were 0.32 V off, where 0.25 was allowed and predicting no change gives 0.44. That supports a large change's direction, and not its size. The other quantities are unchecked. No measured shift was compared for Po.", "limits": "There is no silicon channel, gate metal or fixed charge, and the layer was put at the interface by hand. The potentials have no explicit long-range electrostatics. PET-MAD's energies favour large dipoles more than r²SCAN's do, so it probably exaggerates differences between layers. The slab's free faces can set its gap. The melt's height is fixed by an assumed volume for each oxide, which the added thickness mostly repeats.", "note": "This is one small glass. Its step scatters from glass to glass by 0.6 to 1.2 V, depending on the layer, so only the mean of many is a prediction. A state's shares are as the DFT code divides it among the atoms, and another division would give other shares.", "zero_of_the_shifts": "The blank only adds HfO₂ to HfO₂, which should shift nothing, yet its vacuum step lies 0.26 ± 0.05 V from that of the stack with no layer, for an unknown cause. So the zero of these shifts is unsure by about that much, and those from the blank were mostly more negative than the measured ones.", "threshold_shift_of_all_cells_V": {"mean": -0.785, "standard_error": 0.059, "cells": 126, "mean_from_the_stack_with_no_layer": -0.517}, "r2SCAN": {"vacuum_step_hafnia_less_silica_eV": -1.271, "slab_gap_eV": 3.283, "highest_filled_state_shares": {"Si": 0.02, "O": 0.96, "Hf": 0.02, "Po": 0.01}, "lowest_empty_state_shares": {"Si": 0.0, "O": 0.47, "Hf": 0.1, "Po": 0.43}, "threshold_shift_V": -0.512, "largest_force_left_eV_per_angstrom": 0.11, "dopants": {"Po": {"effective_coordination_number": 3.86, "oxygen_bond_angstrom": 2.103, "share_of_its_oxygens_on_Si": 0.48, "share_of_its_oxygens_on_Hf": 0.48}}, "Si_O_Si_bridges": 37, "oxygens_on_one_Si": 23, "O_O_bonds": 0}, "structure_from_the_learned_potentials": {"cell_angstrom": [10.5, 10.5, 30.0], "elements": "Si Si Si O O Si O Si O O O O O Si O Si O Si O O O Si O O Si O O O O O Si Si Si O Si Si O Si O O O O Si O Si O O O O O Si Si O O O Si Si O O O Si O O Si O O O O O O O O O O Hf O Hf Hf Hf O O Hf O O O O O O Hf Hf O Hf Hf O O Hf Hf O O Hf Hf Hf O O O Hf O Hf O Hf Hf O O O O O Hf O O Hf O O O O O O O O O O Hf O O O O O Hf O O Hf O O O Hf O Po O O O Po O O Po Po O O O O O O Po Po O O O Po Po O", "tags": "011111111000010101011101111100100011001111100111110000000001000010010111211122221121122112212122121221212111221211121122111121211211222121222221111111111111111111111111", "positions_angstrom": [[6.223, 4.49, 6.759], [5.443, 4.484, 9.553], [9.91, 4.55, 16.198], [5.732, 1.839, 12.752], [7.814, 8.595, 13.376], [2.571, 5.289, 9.811], [2.631, 4.608, 11.295], [5.1, 5.25, 14.797], [2.697, 6.893, 9.94], [4.187, 0.811, 6.108], [7.568, 8.087, 6.21], [6.368, 3.982, 8.286], [7.666, 4.291, 6.011], [3.232, 7.77, 11.195], [9.73, 7.758, 7.691], [6.39, 5.442, 17.553], [4.166, 2.169, 8.302], [4.024, 1.705, 17.071], [9.373, 4.705, 7.945], [3.446, 1.089, 18.468], [6.839, 4.19, 18.501], [4.61, 0.708, 12.324], [4.89, 8.663, 6.563], [0.559, 0.612, 10.777], [8.302, 9.075, 11.787], [6.119, 5.843, 10.182], [7.651, 7.623, 11.003], [0.829, 3.839, 15.628], [3.679, 10.112, 8.402], [10.27, 10.38, 7.418], [7.451, 0.115, 9.572], [9.988, 9.17, 8.432], [6.169, 7.696, 7.019], [6.127, 0.39, 8.583], [6.197, 7.484, 10.197], [6.109, 3.363, 12.35], [9.416, 6.224, 5.661], [9.2, 7.764, 6.156], [9.799, 3.594, 10.382], [5.483, 4.282, 13.526], [3.106, 0.994, 12.834], [9.921, 8.828, 11.32], [0.817, 9.501, 10.675], [8.571, 9.499, 9.109], [10.389, 3.931, 8.958], [4.828, 8.055, 10.875], [8.256, 1.468, 9.981], [5.465, 3.528, 10.854], [1.173, 4.952, 9.117], [7.029, 9.867, 10.957], [9.216, 4.729, 6.315], [3.746, 9.859, 6.781], [6.428, 7.874, 8.642], [5.076, 3.48, 6.153], [2.205, 9.547, 6.241], [0.645, 10.102, 6.085], [0.906, 2.618, 6.416], [0.977, 9.071, 9.052], [0.717, 1.18, 5.613], [3.926, 4.785, 9.051], [3.995, 2.358, 6.682], [5.842, 6.102, 6.72], [2.51, 2.918, 6.29], [4.596, 0.791, 9.064], [4.514, 0.724, 10.68], [0.59, 2.769, 8.036], [10.373, 3.712, 5.739], [2.257, 9.085, 11.296], [10.183, 8.895, 5.39], [9.664, 7.344, 18.916], [7.829, 6.041, 13.103], [3.5, 0.706, 15.821], [9.805, 4.576, 22.788], [0.004, 6.017, 11.89], [0.454, 7.711, 17.205], [4.265, 8.913, 17.229], [1.056, 0.441, 23.081], [6.305, 8.35, 24.178], [2.801, 3.103, 24.18], [6.305, 9.823, 22.788], [4.562, 5.646, 20.995], [7.48, 2.118, 17.659], [6.304, 1.851, 22.595], [1.084, 0.611, 20.911], [7.469, 5.639, 20.852], [4.553, 1.806, 24.553], [1.054, 1.811, 24.553], [4.114, 3.169, 20.404], [6.522, 0.022, 20.071], [9.804, 3.105, 24.18], [2.806, 9.826, 22.794], [8.01, 8.7, 17.665], [6.301, 3.102, 24.18], [9.893, 9.589, 17.871], [1.054, 7.059, 24.554], [9.808, 8.354, 24.182], [10.007, 2.008, 20.482], [2.805, 1.854, 22.595], [5.622, 1.896, 16.861], [4.554, 0.439, 23.08], [4.552, 5.688, 23.073], [3.652, 7.509, 18.501], [6.308, 7.1, 22.591], [4.628, 0.444, 20.967], [8.05, 1.807, 24.551], [2.773, 4.636, 20.373], [4.515, 8.303, 20.045], [2.98, 1.48, 20.357], [8.055, 7.056, 24.547], [1.054, 5.693, 23.077], [6.643, 3.718, 20.56], [1.05, 4.253, 24.606], [6.547, 1.96, 19.509], [1.098, 5.957, 20.897], [1.393, 3.097, 20.223], [4.553, 4.248, 24.601], [2.347, 4.896, 16.63], [0.35, 5.591, 17.156], [9.81, 1.856, 22.596], [2.805, 8.352, 24.18], [8.655, 0.113, 12.617], [3.465, 5.157, 14.929], [1.381, 9.419, 16.354], [5.429, 6.363, 18.529], [8.053, 4.249, 24.602], [8.563, 0.894, 16.102], [9.807, 9.826, 22.793], [8.208, 0.429, 20.994], [7.154, 10.489, 18.132], [6.304, 4.573, 22.788], [6.076, 7.063, 20.458], [6.981, 8.897, 15.807], [4.556, 7.054, 24.547], [2.803, 7.103, 22.593], [9.815, 7.105, 22.594], [3.186, 3.093, 16.861], [8.053, 5.688, 23.075], [7.225, 8.498, 19.632], [2.801, 4.576, 22.791], [8.054, 0.438, 23.08], [4.556, 9.496, 24.605], [8.053, 9.498, 24.606], [1.057, 9.502, 24.61], [7.834, 6.961, 14.913], [9.343, 7.93, 16.074], [0.325, 7.835, 20.486], [7.734, 3.509, 12.199], [2.9, 5.448, 18.566], [0.595, 0.909, 14.581], [10.455, 0.802, 16.827], [2.988, 6.991, 12.593], [9.174, 5.437, 15.106], [1.624, 5.322, 12.899], [8.549, 5.456, 11.423], [8.481, 3.241, 20.806], [1.726, 8.05, 18.977], [5.635, 4.743, 16.288], [2.423, 7.093, 16.551], [9.404, 1.644, 18.64], [5.216, 9.952, 13.22], [9.552, 1.784, 11.618], [3.222, 9.112, 15.547], [8.899, 3.493, 16.855], [0.956, 3.153, 12.796], [7.447, 6.573, 17.059], [2.068, 2.174, 14.221], [7.077, 10.336, 14.327], [5.802, 6.675, 14.675]]}, "structure_after_r2SCAN": {"cell_angstrom": [10.5, 10.5, 30.0], "elements": "Si Si Si O O Si O Si O O O O O Si O Si O Si O O O Si O O Si O O O O O Si Si Si O Si Si O Si O O O O Si O Si O O O O O Si Si O O O Si Si O O O Si O O Si O O O O O O O O O O Hf O Hf Hf Hf O O Hf O O O O O O Hf Hf O Hf Hf O O Hf Hf O O Hf Hf Hf O O O Hf O Hf O Hf Hf O O O O O Hf O O Hf O O O O O O O O O O Hf O O O O O Hf O O Hf O O O Hf O Po O O O Po O O Po Po O O O O O O Po Po O O O Po Po O", "tags": "011111111000010101011101111100100011001111100111110000000001000010010111211122221121122112212122121221212111221211121122111121211211222121222221111111111111111111111111", "positions_angstrom": [[6.223, 4.49, 6.759], [5.417, 4.461, 9.532], [9.869, 4.387, 15.972], [5.79, 1.717, 12.698], [7.846, 8.484, 13.297], [2.56, 5.293, 9.821], [2.627, 4.627, 11.31], [5.03, 5.103, 14.625], [2.676, 6.893, 9.97], [4.187, 0.811, 6.108], [7.568, 8.087, 6.21], [6.368, 3.982, 8.286], [7.666, 4.291, 6.011], [3.221, 7.761, 11.228], [9.73, 7.758, 7.691], [6.386, 5.203, 17.317], [4.166, 2.169, 8.302], [4.033, 1.46, 16.808], [9.373, 4.705, 7.945], [3.458, 0.829, 18.192], [6.806, 3.948, 18.266], [4.622, 0.622, 12.289], [4.89, 8.663, 6.563], [0.548, 0.603, 10.781], [8.321, 9.023, 11.745], [6.093, 5.811, 10.18], [7.689, 7.561, 10.936], [0.782, 3.578, 15.529], [3.679, 10.112, 8.402], [10.27, 10.38, 7.418], [7.432, 0.089, 9.572], [9.988, 9.17, 8.432], [6.169, 7.696, 7.019], [6.127, 0.39, 8.583], [6.192, 7.462, 10.192], [6.128, 3.24, 12.246], [9.416, 6.224, 5.661], [9.2, 7.764, 6.156], [9.789, 3.544, 10.363], [5.43, 4.167, 13.357], [3.109, 0.986, 12.701], [9.943, 8.805, 11.309], [0.832, 9.5, 10.668], [8.571, 9.499, 9.109], [10.389, 3.931, 8.958], [4.828, 8.002, 10.902], [8.229, 1.432, 10.012], [5.47, 3.425, 10.764], [1.152, 4.964, 9.143], [7.004, 9.787, 10.932], [9.216, 4.729, 6.315], [3.746, 9.859, 6.781], [6.428, 7.874, 8.642], [5.076, 3.48, 6.153], [2.205, 9.547, 6.241], [0.645, 10.102, 6.085], [0.906, 2.618, 6.416], [0.977, 9.071, 9.052], [0.717, 1.18, 5.613], [3.903, 4.782, 9.047], [3.995, 2.358, 6.682], [5.842, 6.102, 6.72], [2.51, 2.918, 6.29], [4.596, 0.791, 9.064], [4.541, 0.667, 10.658], [0.59, 2.769, 8.036], [10.373, 3.712, 5.739], [2.273, 9.099, 11.295], [10.183, 8.895, 5.39], [9.647, 7.176, 18.681], [7.621, 5.894, 12.962], [3.49, 0.478, 15.557], [9.864, 4.283, 22.515], [-0.1, 5.97, 11.861], [0.474, 7.527, 16.95], [4.249, 8.678, 16.989], [1.115, 0.148, 22.808], [6.364, 8.056, 23.905], [2.86, 2.81, 23.907], [6.364, 9.53, 22.516], [4.671, 5.274, 20.725], [7.48, 1.942, 17.43], [6.363, 1.558, 22.322], [1.107, 0.308, 20.626], [7.51, 5.393, 20.563], [4.612, 1.513, 24.28], [1.113, 1.518, 24.28], [4.126, 2.854, 20.132], [6.584, -0.175, 19.842], [9.863, 2.812, 23.908], [2.865, 9.533, 22.522], [8.042, 8.482, 17.496], [6.36, 2.808, 23.907], [9.919, 9.406, 17.616], [1.113, 6.766, 24.281], [9.866, 8.061, 23.909], [10.03, 1.751, 20.222], [2.864, 1.56, 22.322], [5.64, 1.624, 16.587], [4.613, 0.146, 22.807], [4.611, 5.394, 22.801], [3.644, 7.265, 18.254], [6.366, 6.806, 22.318], [4.665, 0.145, 20.687], [8.109, 1.513, 24.278], [2.82, 4.331, 20.151], [4.429, 7.927, 19.877], [3.007, 1.168, 20.096], [8.114, 6.763, 24.274], [1.112, 5.399, 22.804], [6.657, 3.491, 20.338], [1.109, 3.96, 24.334], [6.56, 1.74, 19.264], [1.138, 5.677, 20.62], [1.422, 2.819, 19.983], [4.612, 3.954, 24.328], [2.307, 4.678, 16.472], [0.305, 5.407, 16.951], [9.869, 1.562, 22.324], [2.864, 8.058, 23.907], [8.607, 0.068, 12.59], [3.396, 4.923, 14.734], [1.396, 9.195, 16.026], [5.442, 6.15, 18.265], [8.111, 3.956, 24.33], [8.576, 0.743, 15.791], [9.866, 9.533, 22.52], [8.305, 0.182, 20.711], [7.266, 10.304, 17.913], [6.362, 4.28, 22.515], [6.079, 6.8, 20.212], [6.979, 8.708, 15.689], [4.615, 6.761, 24.274], [2.862, 6.81, 22.32], [9.874, 6.812, 22.321], [3.183, 2.845, 16.597], [8.112, 5.395, 22.803], [7.164, 8.29, 19.402], [2.86, 4.282, 22.519], [8.113, 0.144, 22.807], [4.615, 9.203, 24.332], [8.112, 9.205, 24.333], [1.116, 9.208, 24.337], [7.796, 6.79, 14.743], [9.336, 7.737, 15.851], [0.355, 7.553, 20.243], [7.741, 3.417, 12.105], [2.921, 5.194, 18.352], [0.584, 0.818, 14.323], [10.45, 0.599, 16.554], [2.912, 7.016, 12.635], [9.262, 5.291, 14.801], [1.532, 5.3, 12.867], [8.49, 5.397, 11.322], [8.495, 2.968, 20.558], [1.716, 7.83, 18.718], [5.602, 4.517, 16.065], [2.401, 6.831, 16.302], [9.474, 1.5, 18.316], [5.148, 9.857, 13.204], [9.536, 1.743, 11.612], [3.263, 8.905, 15.287], [8.781, 3.374, 16.568], [0.956, 3.176, 12.744], [7.481, 6.296, 16.826], [2.073, 2.088, 14.088], [7.076, 10.199, 14.271], [5.688, 6.558, 14.58]]}, "run_times": ["melt and quench of 2 cells with the learned potential PET-MAD, 64 runs (168 atoms): 2,073 to 5,626 s each on 4 vCPUs (AMD EPYC, Intel Xeon).", "r²SCAN relaxation, 128 runs (168 atoms): 518 to 2,267 s each on 16 vCPUs (AMD EPYC, Intel Xeon).", "HSE06 single point, 4 runs (168 atoms): 678 to 897 s each on 16 vCPUs (AMD EPYC)."]}